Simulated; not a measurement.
{"formula": "Cs4Au6S5", "space_group": "P31m", "property": "dielectric response", "method": {"name": "r²SCAN perturbation theory for the field, and r²SCAN+rVV10 finite displacements for the vibrations, at 0 K", "program": "dft", "known_error": "In our tests against measurements, in r²SCAN, electronic permittivities under 5, in transition metals' compounds, were typically 10% off (4 crystals), and static ones under 20 were 4% off (85, mostly measured at room temperature)."}, "notes": ["The indices and the reflectance, at normal incidence, hold well below the gap and above the vibrations, and the polarisability is by Clausius and Mossotti's relation. A single permittivity is a mean over directions, and the single index and the reflectance follow from the mean electronic permittivity. The principal indices are listed lowest first, and the birefringence is their spread.", "Tensors have x along a and y in the plane of a and b, and a Born tensor is that of the atom at its site's listed position, with a row for each direction of the field. An element's sites are numbered in the structure's order.", "The listed frequencies are harmonic, at Γ and transverse, with each degenerate set given once. Stability away from Γ wasn't calculated.", "The static permittivity is for a cell that keeps its shape, so it leaves out any part from a piezoelectric strain.", "The values leave out spin–orbit coupling.", "The remaining notes are on the crystal's structure and ground state.", "The gap in r²SCAN+rVV10 is typically 20 to 30% too narrow, by our tests.", "With spin–orbit coupling a gap in r²SCAN+rVV10 is usually too narrow, so it needn't be nearer the real one than the gap without."], "structure": {"cell": {"a": 10.245, "c": 5.195}, "sites": [["Cs", "1a", 0, 0, 0], ["Cs", "3c", 0.3987, 0, 0.2852], ["Au", "6d", 0.1703, 0.7166, 0.7622], ["S", "2b", "1/3", "2/3", 0.9953], ["S", "3c", 0.7509, 0, 0.5215]], "relaxed_in": "r²SCAN+rVV10", "starting_structure": "a measured one from the Crystallography Open Database"}, "values": {"static_permittivity": 6.76, "electronic_permittivity": 4.4, "ionic_permittivity": 2.36, "refractive_index": 2.1, "principal_refractive_indices": [1.936, 2.172, 2.172], "birefringence": 0.236, "reflectance_below_the_gap": 0.125, "electronic_polarisability_Å3_per_formula_unit": 59.9, "static_permittivity_tensor": [[7.33, 0, 0], [0, 7.33, 0], [0, 0, 5.62]], "electronic_permittivity_tensor": [[4.72, 0, 0], [0, 4.72, 0], [0, 0, 3.75]], "born_charges_e": [{"site": "Cs1", "mean": 1.44, "tensor": [[1.45, 0, 0], [0, 1.45, 0], [0, 0, 1.43]]}, {"site": "Cs2", "mean": 1.33, "tensor": [[1.07, 0, -0.02], [0, 1.57, 0], [-0.16, 0, 1.34]]}, {"site": "Au", "mean": 0.05, "tensor": [[0.88, -0.24, 0.71], [0, -0.6, -0.04], [0.46, -0.16, -0.11]]}, {"site": "S1", "mean": -0.83, "tensor": [[-0.92, 0.19, 0], [-0.19, -0.92, 0], [0, 0, -0.66]]}, {"site": "S2", "mean": -1.36, "tensor": [[-1.25, 0, 0.49], [0, -1.68, 0], [0.26, 0, -1.15]]}], "infrared_active_frequencies_cm-1": [29, 32, 34, 50, 53, 55, 59, 61, 62, 68, 69, 74, 85, 88, 127, 133, 306, 306, 338, 341, 352, 353], "permittivity_that_each_adds": [0.44, 0.0, 0.01, 0.02, 0.48, 0.07, 0.01, 0.02, 0.03, 0.46, 0.03, 0.46, 0.0, 0.0, 0.06, 0.08, 0.09, 0.01, 0.0, 0.06, 0.03, 0.03], "other_optical_frequencies_cm-1": [31, 54, 62, 81, 304, 313], "highest_polar_longitudinal_frequency_cm-1": 357}, "ground_state": {"method": "r²SCAN+rVV10", "program": "dft", "energy_above_hull_meV_per_atom": 0, "magnetic_order": "none"}, "notes_on_the_results": {"notes": ["Of the 2.36 that the ions add to the mean permittivity, 0.48 comes from the vibration at 53 cm⁻¹ (kinetic energy 57% Au and 41% Cs), 0.46 from that at 68 cm⁻¹ (73% Cs and 25% Au) and 0.46 from that at 74 cm⁻¹ (77% Cs and 22% Au). The lowest vibration that adds 0.1 or more is at 29 cm⁻¹ (48% Cs, 41% Au and 11% S), and adds 0.44. The polar vibrations' mean frequency, weighted by what each adds and taken over inverse squares, is 50 cm⁻¹.", "The lowest optical vibration's kinetic energy is 48% Cs, 41% Au and 11% S, and the highest one's 89% S and 11% Au."]}, "run_times": {"this_property": ["r²SCAN+rVV10 finite-difference Γ-point phonons with their ground state (15 atoms, 54 k-points): 96 s on 16 vCPUs (AMD EPYC).", "r²SCAN DFPT permittivity and Born charges with their ground state (15 atoms, 54 k-points, further k-points of its own for the field's response): 42 s on 16 vCPUs (AMD EPYC).", "Together these used 37 vCPU-minutes."]}}